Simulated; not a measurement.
{"formula": "AlF3", "space_group": "Pm-3m", "property": "lattice thermal conductivity", "of": {"temperature_K": 300}, "method": {"name": "harmonic phonons by finite displacements in r²SCAN", "program": "Our DFT code for the forces and phonopy 4.13 for the interpolation, with our own scripts for the force constants and sums", "known_error": "In our tests of r²SCAN, 11 of 136 crystals with a measured structure had an imaginary mode, and in 7 crystals whose lowest mode was at 20i to 73i cm⁻¹, VASP's lay within 9 cm⁻¹ of it."}, "notes": ["The remaining notes are on the crystal's structure and ground state.", "A real form can lie above another if it is made at high pressure or temperature. DFT can also misrank two forms, as r²SCAN puts rutile above anatase, and hcp Co above bcc.", "The gap of a halide in r²SCAN is typically 25 to 35% too narrow, by our tests."], "caution": "Some of these results are doubtful; see the notes after them.", "structure": {"cell": {"a": 3.596}, "sites": [["Al", "1a", 0, 0, 0], ["F", "3d", 0.5, 0, 0]], "relaxed_in": "r²SCAN", "starting_structure": "a calculated one from the Materials Project"}, "values": {"conductivity_W_per_m_K": null}, "ground_state": {"method": "r²SCAN", "program": "our DFT code", "energy_above_hull_meV_per_atom": 10, "magnetic_order": "none"}, "notes_on_the_results": {"notes": ["No conductivity was calculated, since the Boltzmann equation needs every phonon to be real.", "There are imaginary modes at 3 of the 14 wavevectors that were calculated. The lowest calculated mode is 63i cm⁻¹ at R. It has 100% of its kinetic energy on F. F moves furthest. So the crystal would distort at 0 K, unless zero-point motion prevents it. Heat can make such a structure stable, which harmonic phonons can't show.", "The remaining notes are on the crystal's structure and ground state.", "The crystal lies 10 meV per atom above another structure of this formula, a measured one (COD 1000467) in space group R-3c."]}, "run_times": {"this_property": ["Our DFT code, r²SCAN single point, 8 runs: from 4 s (4 atoms, 8×8×8 k-mesh) to 12 s (8 atoms, 256 k-points) on 4 vCPUs (AMD EPYC), summing to 74 s.", "Our DFT code, r²SCAN single point, 25 runs: from 7 s (16 atoms, 128 k-points) to 24 s (32 atoms, 64 k-points) on 16 vCPUs (AMD EPYC), summing to 5.2 min.", "Our DFT code, r²SCAN DFPT permittivity and Born charges with their ground state (4 atoms, 256 k-points, further k-points of its own for the field's response): 5 s on 4 vCPUs (AMD EPYC).", "phonopy, phonon spectrum and thermal properties from given force constants (4 atoms): 3 s on 4 vCPUs (AMD EPYC).", "phonopy, phonon density of states from given force constants (4 atoms): 4 s on 4 vCPUs (AMD EPYC).", "Together these used 89 vCPU-minutes."]}}